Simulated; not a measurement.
{"formula": "YSc3Se6", "space_group": "P2_1/m", "property": "orbital make-up of the electronic states", "method": {"name": "r²SCAN, with Löwdin's projections of the states", "program": "our DFT code", "known_error": "In our tests on 61 crystals, our DFT code and VASP agreed within 0.05 eV on a centre and 1 point on a share nine times in ten, but another choice of orbitals often changes a share by 10 to 60% of itself, and typically moves a centre by 0.1 eV, or by 0.3 for an early metal's d and 0.7 for a metal's p."}, "notes": ["Our DFT code projects the states on free atoms' orbitals, made orthogonal by Löwdin's method, and our own script averages over energy, so counts and shares are approximate.", "A shell's centre is the mean energy of the middle 80% of its filled states, over all its element's atoms, and its marks are the means around their 10% and 90% points. Its count includes its share of the bonds, so a formally empty shell has one too.", "Energies are from the valence-band top, and states are counted down to −17 eV. A shell may have gaps between its marks, so its centre is a mean and needn't be a level. Weight in a distant band can pull a mark far out, and the centre too.", "The shares of the highest filled and the lowest empty state are means over any states that are degenerate with them. Those within 0.3 eV can differ, since a flatter band nearby can outweigh that state.", "The rest of the states lies in shells that aren't named, such as most elements' outer s, or in no orbital, as between the atoms. Most metals' empty p shells aren't projected on, so their neighbours' counts and shares take in part of that weight.", "The d shells of Y and Sc are wide enough to take in part of the neighbours' states, so their weight in the filled states can be too high.", "These states are calculated without spin–orbit coupling, which would split Se 4p."], "values": {"filled_shells": {"Y 4d": {"electrons_per_atom": 1.8, "centre_eV": null, "lower_mark_eV": null, "upper_mark_eV": -1.3}, "Sc 3d": {"electrons_per_atom": 1.6, "centre_eV": null, "lower_mark_eV": null, "upper_mark_eV": -1.2}, "Se 4p": {"electrons_per_atom": 4.7, "centre_eV": -2.62, "lower_mark_eV": -4.3, "upper_mark_eV": -1.1}}, "shares_within_0.3_eV_of_the_valence_band_top_percent": {"Se 4p": 88, "Sc 3d": 7, "Y 4d": 2, "the rest": 4}, "shares_within_0.3_eV_of_the_conduction_band_bottom_percent": {"Sc 3d": 59, "Y 4d": 23, "Se 4p": 12, "the rest": 5}, "shares_of_the_highest_filled_state_percent": {"Se 4p": 89, "Sc 3d": 5, "Y 4d": 1, "the rest": 4}, "shares_of_the_lowest_empty_state_percent": {"Sc 3d": 54, "Y 4d": 24, "Se 4p": 16, "the rest": 6}}, "structure": {"cell": {"a": 11.561, "b": 3.909, "c": 11.381, "beta": 112.37}, "sites": [["Y", "2e", 0.0491, 0.25, 0.2056], ["Sc", "2e", 0.1662, 0.25, 0.5957], ["Sc", "2e", 0.437, 0.25, 0.338], ["Sc", "2e", 0.7058, 0.25, 0.9802], ["Se", "2e", 0.1064, 0.25, 0.9684], ["Se", "2e", 0.3923, 0.25, 0.5616], ["Se", "2e", 0.4534, 0.25, 0.113], ["Se", "2e", 0.7418, 0.25, 0.757], ["Se", "2e", 0.7911, 0.25, 0.2385], ["Se", "2e", 0.9264, 0.25, 0.5878]], "relaxed_in": "r²SCAN", "starting_structure": "a calculated one from the Alexandria database"}, "ground_state": {"method": "r²SCAN", "program": "our DFT code", "energy_above_hull_meV_per_atom": 38, "magnetic_order": "none"}, "notes_on_the_results": {"notes": ["Part of Y 4d lies far down, among the s bands, which pull its lower mark down to −11.8 eV, and can pull its centre too, which comes out at −3.74 eV, so neither is given as a value.", "Part of Sc 3d lies far down, among the s bands, which pull its lower mark down to −8.6 eV, and can pull its centre too, which comes out at −2.71 eV, so neither is given as a value.", "The remaining notes are on the crystal's structure and ground state.", "At its size, the gap in r²SCAN is typically 20 to 40% too narrow, by our tests, and can be under half the real one."]}, "run_times": {"this_property": ["Our DFT code, r²SCAN single point with density of states (20 atoms, 72 k-points, 504-point k-mesh for the density of states): 84 s on 16 vCPUs (AMD EPYC)."]}}